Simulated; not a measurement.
{"formula": "AgIrF7", "space_group": "Pnma", "property": "magnetic ground state among collinear orders", "method": {"name": "r²SCAN", "program": "dft", "known_error": "On insulators without a U in our tests, it told rightly whether a magnet has a net moment or is an antiferromagnet in 124 of 135, missed measured ordered moments by 0.4 μB on average, and gave an order to 9 of 22 that really have none. Its competing phases and elements may have used any of our builds. Put on one zero, their energies agreed within 0.13 meV per atom in nine of ten, but about one magnetic run in fifty ended in another state."}, "notes": ["The moments are spins alone, and a site's is that within a sphere whose radius is about 0.4 of its atom's shortest bond. That holds only a third to three quarters of a 4d or 5d ion's spin.", "A label such as F1 counts that element's sites, in the structure's order.", "The values with spin–orbit coupling rest on a further run, with no atom moved and the spins started along c. All the others leave it out.", "The magnetic orders were compared without spin–orbit coupling, which is strong on Ir, and can change which is lowest."], "caution": "Some of these results are doubtful; see the notes after them.", "values": {"magnetic_order": "antiferromagnetic", "kind_of_order_is_decided_in_this_method": true, "net_moment_μB_per_formula_unit": 0.0, "site_moments_μB": {"Ag": [0.33, -0.33], "Ir": [0.92, -0.92], "F1": [0.16, -0.16], "F2": [0.21, -0.21], "F4": [0.09, -0.09], "F5": [0.1, -0.1]}, "with_spin_orbit": {"sizes_of_spin_moments_μB": {"Ag": 0.33, "Ir": 0.83, "F": {"from": 0.01, "to": 0.19}}}, "without_it_on_the_same_k_points": {"sizes_of_spin_moments_μB": {"Ag": 0.34, "Ir": 0.92, "F": {"from": 0.01, "to": 0.21}}}, "list_of_orders": [{"order": "the ground state's order (spins opposed in none of the Ag–Ir pairs at 3.48 Å, all of the Ag–Ag pairs at 3.95 Å, none of the Ag–Ir pairs at 4.05 Å, all at 4.16 Å and all of the Ir–Ir pairs at 5.60 Å)", "energy_meV_per_magnetic_atom": -44}, {"order": "spins opposed in none of the Ag–Ir pairs at 3.48 Å, all of the Ag–Ag pairs at 3.95 Å, half of the Ag–Ir pairs at 4.05 Å, all at 4.16 Å and none of the Ir–Ir pairs at 5.60 Å", "energy_meV_per_magnetic_atom": -40}, {"order": "spins opposed in none of the Ag–Ir pairs at 3.48 Å, all of the Ag–Ag pairs at 3.95 Å, half of the Ag–Ir pairs at 4.05 Å, all at 4.16 Å and all of the Ir–Ir pairs at 5.60 Å", "energy_meV_per_magnetic_atom": -39}, {"order": "spins opposed in none of the Ag–Ir pairs at 3.48 Å, all of the Ag–Ag pairs at 3.95 Å, all of the Ag–Ir pairs at 4.05 Å, all at 4.16 Å and all of the Ir–Ir pairs at 5.60 Å", "energy_meV_per_magnetic_atom": -36}, {"order": "parallel spins (no moment on Ag)", "energy_meV_per_magnetic_atom": 0}]}, "structure": {"cell": {"a": 7.891, "b": 7.078, "c": 10.388}, "sites": [["Ag", "4c", 0.1497, 0.25, 0.245], ["Ir", "4c", 0.3057, 0.25, 0.5587], ["F", "4c", 0.0209, 0.25, 0.0154], ["F", "4c", 0.0945, 0.25, 0.6317], ["F", "4c", 0.4012, 0.25, 0.2039], ["F", "8d", 0.119, 0.5657, 0.1793], ["F", "8d", 0.2352, 0.0674, 0.4365]], "relaxed_in": "r²SCAN", "starting_structure": "a calculated one from the Open Quantum Materials Database"}, "ground_state": {"method": "r²SCAN", "program": "dft", "energy_above_hull_meV_per_atom": 7}, "notes_on_the_results": {"notes": ["By their coarse meshes of k-points, the list's energies can be several meV off.", "The crystal's relaxation moved far from the starting structure.", "Spins are opposed in all of the Ir–Ir pairs at 4.84 Å and in all at 5.60 Å. The spins form alternating (011) layers, 2.2 to 3.6 Å apart. The pairs that F bridges at over 140° are Ag–F–Ag at 3.95 Å (153°), all opposed; and Ag–F–Ir at 4.05 Å (144°), all parallel.", "This is the lowest state found from 55 collinear starts. The list's distances and energies, per Ir, are from rougher runs with fewer k-points, on the structure relaxed from parallel spins. With the full k-points, and relaxed only where that promised a gain, this state lies 44 meV per Ir below parallel spins. Relaxing this order promised next to no gain, so its structure is the one to which the parallel start relaxed. The list leaves out further states, from −31 up.", "The ground state's band edges weren't searched for again with spin–orbit coupling, so its gap with that may be too wide.", "Without a U, the gap in r²SCAN of a compound with moments on an open d shell can be several times too narrow."]}}